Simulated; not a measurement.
{"material": "amorphous Si₃₅Ge₃₁Se₃₄", "nominal_atomic_percent": {"Ge": 31.0, "Se": 34.0, "Si": 35.0}, "how_its_cells_were_made": "A learned potential (a NEP) cooled 6 melts of about 100 atoms (starting temperature 1200 K) at 0.7 K/ps, under 0.3 GPa, and another, PET-MAD, annealed them. VASP, in r²SCAN+rVV10 without spin, then relaxed each glass's atoms and volume at 0 K. The melts were cooled under a load, which was chosen to bring six trial glasses near their measured densities. So fast a quench leaves more disorder than a real glass has, and the composition may really crystallise or unmix.", "cell": "Number 5 of 6. One cell's values scatter about the glass's.", "atoms_in_the_cell": {"Ge": 31, "Se": 34, "Si": 35}, "structure": {"method": "A learned potential's quench, last relaxed in r²SCAN+rVV10 by our DFT code.", "cubic_cell_side_angstrom": 13.526, "positions_angstrom": {"Ge": [[8.65, 4.63, 5.61], [7.47, 7.0, 9.24], [6.12, 4.96, 8.78], [2.8, 12.49, 9.72], [0.86, 6.94, 5.85], [1.83, 0.46, 7.97], [6.01, 3.46, 10.73], [8.32, 1.88, 8.29], [0.37, 2.32, 10.91], [6.68, 11.17, 8.98], [3.79, 5.02, 0.08], [7.02, 3.49, 7.04], [5.24, 2.65, 5.48], [1.84, 0.42, 11.46], [4.23, 7.64, 2.28], [5.17, 7.0, 0.11], [12.42, 8.87, 6.45], [5.86, 8.78, 8.58], [2.29, 4.02, 8.31], [5.26, 13.07, 12.71], [9.83, 3.26, 3.94], [5.52, 6.84, 4.22], [3.62, 1.38, 12.81], [7.91, 6.42, 4.01], [4.4, 5.01, 5.35], [0.24, 3.17, 7.13], [12.6, 5.2, 6.27], [6.64, 1.13, 9.96], [13.32, 6.72, 13.05], [4.01, 5.66, 7.68], [10.67, 0.91, 3.97]], "Se": [[6.16, 12.3, 5.47], [10.29, 9.37, 8.17], [6.76, 2.06, 3.6], [4.67, 10.14, 2.24], [10.46, 7.99, 11.71], [8.05, 9.6, 0.77], [11.17, 10.91, 0.62], [10.15, 5.01, 9.45], [11.18, 0.48, 6.25], [1.1, 9.27, 0.6], [0.31, 7.82, 3.55], [4.43, 3.7, 1.99], [3.72, 2.09, 8.22], [12.0, 4.47, 3.9], [7.47, 13.52, 0.04], [9.11, 12.86, 3.17], [12.71, 0.6, 2.87], [11.77, 4.79, 12.46], [5.94, 8.77, 6.05], [11.64, 13.4, 9.51], [7.63, 3.91, 12.47], [1.03, 12.57, 13.45], [9.34, 3.78, 1.69], [8.6, 11.27, 10.66], [3.2, 0.31, 2.82], [11.26, 1.14, 13.24], [2.67, 12.88, 5.96], [3.34, 7.25, 10.98], [11.32, 10.52, 4.87], [12.94, 10.54, 10.86], [10.76, 7.35, 1.91], [0.6, 10.4, 7.33], [0.08, 7.15, 9.17], [5.3, 9.74, 11.79]], "Si": [[1.17, 6.3, 11.07], [10.34, 5.47, 7.17], [7.91, 11.76, 6.89], [13.5, 2.73, 3.26], [8.25, 0.08, 11.43], [9.13, 7.44, 7.56], [10.39, 1.07, 11.12], [4.5, 10.93, 0.11], [8.18, 8.24, 5.57], [10.19, 8.85, 0.31], [10.29, 2.73, 9.44], [3.61, 7.78, 8.72], [3.2, 1.3, 4.92], [2.0, 6.5, 2.77], [12.81, 2.86, 12.93], [8.95, 0.32, 6.67], [8.83, 6.02, 1.76], [1.51, 5.45, 0.74], [7.39, 6.09, 13.3], [0.85, 3.24, 1.17], [2.35, 10.68, 12.83], [2.93, 2.09, 1.42], [1.55, 8.9, 8.76], [3.87, 3.52, 11.76], [9.46, 10.16, 6.08], [13.14, 10.7, 13.08], [8.19, 7.49, 11.52], [1.91, 4.11, 10.62], [5.18, 12.7, 10.26], [7.67, 0.31, 4.68], [2.15, 5.14, 4.69], [7.53, 9.65, 12.08], [12.48, 2.03, 8.95], [1.74, 10.46, 10.53], [1.45, 2.88, 5.02]]}}, "density": {"method": "The volume that VASP's r²SCAN+rVV10 gave after the learned potential's quench.", "known_error": "It was about 4% under the measured density in 32 chalcogenide glasses and films.", "g_per_cm3": 3.97}, "thermal_conductivity": {"method": "Calculated by the harmonic theory of Allen and Feldman, in r²SCAN+rVV10 without spin, by our plane-wave PAW DFT code. That relaxed the cell's atoms again at its volume, to 0.003 eV/Å, and found its force constants by perturbation theory, at 300 eV and Γ. They were interpolated to 4×4×4 wavevectors, with the long-ranged forces of the Born charges. A mode's diffusivity sums its couplings to the others by the heat flux, and we gave that sum's delta function a Gaussian's standard deviation of 0.61 meV, which is four spacings of the lower half of the modes. The modes have Bose–Einstein statistics, and the structure is frozen at every temperature. Anharmonicity, the long free paths of sound waves, any electrons' heat and a film's interfaces are left out.", "known_error": "It usually reads low, and it failed its check on changes. For about 35 chalcogenide glasses and films at room temperature, it gave a median of about 0.75 of the measured value, and 0.6 to 1.15 for eight in ten. Most bulk selenides read about 0.7, as did Ge₂Sb₂Te₅, the best-measured film, while one laboratory's films and two Te-rich glasses mostly read high. It followed the changes among bulk Ge–Ga–Se glasses, but among like tellurides it did worse than assuming none. Other temperatures are unchecked, and many such glasses soften or crystallise below 600 K.", "at_300_k_w_per_m_k": 0.241, "along_x_y_and_z_at_300_k_w_per_m_k": [0.253, 0.239, 0.23], "by_temperature_w_per_m_k": {"100 K": 0.199, "150 K": 0.221, "200 K": 0.232, "250 K": 0.237, "300 K": 0.241, "400 K": 0.244, "500 K": 0.246, "600 K": 0.247}}, "dielectric_response": {"method": "Perturbation theory in r²SCAN+rVV10 by our DFT code, on one shifted k-point, with the ions' part from the harmonic modes at Γ. One soft mode can dominate that part in a cell.", "known_error": "These weren't checked against measurements, and defect levels in a quenched cell's gap can inflate them. In 99 chalcogenide cells the electronic constant was a median 6% above that of a method in VASP, and the static one 9%. In this cell, the program warned that the k-points may be too few for this response.", "electronic_dielectric_constant": 11.5, "static_dielectric_constant": 15.2, "mean_born_charges_e": {"Ge": 0.63, "Se": -1.69, "Si": 1.09}}, "run_times": ["r²SCAN+rVV10 relaxation, perturbation theory with a field and Allen–Feldman sums in our DFT code (100 atoms): 613 s on 16 vCPUs (AMD EPYC)."]}